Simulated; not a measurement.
{"formula": "BiMg2GaO6", "space_group": "R3", "property": "band gap", "method": {"name": "HSE06, without phonons or spin–orbit coupling, but for the values that name the coupling", "program": "dft", "known_error": "In our tests on 31 oxides and halides of Zn, Cd, Ga, In, Ge, Sn or Sb, HSE06's gap was nearly always narrower than the measured one, by 0.55 eV on average."}, "notes": ["HSE06's band edges were sought on its k-mesh, at points where the ground state's bands lie at or near their edges, and where its own levels pointed to a narrower gap. So a place that symmetry doesn't fix is usually taken from those bands, and is only rough.", "The change that spin–orbit coupling makes to the gap is from HSE06 made self-consistent with it.", "Coordinates of k are in the reciprocal axes of the conventional cell."], "values": {"band_gap_eV": 2.71, "gap_type": "indirect", "valence_top_at": "near k = (0.31, −0.15, 0.06)", "conduction_bottom_at": "Γ", "least_direct_gap_eV": 2.81, "least_direct_gap_at": "Γ", "band_gap_with_spin_orbit_eV": 2.73, "least_direct_gap_with_spin_orbit_eV": 2.83}, "structure": {"cell": {"a": 5.212, "c": 13.942}, "sites": [["Bi", "3a", 0, 0, 0], ["Mg", "3a", 0, 0, 0.2085], ["Mg", "3a", 0, 0, 0.7103], ["Ga", "3a", 0, 0, 0.4981], ["O", "9b", 0.0134, 0.6989, 0.1052], ["O", "9b", 0.0416, 0.3741, 0.2682]], "relaxed_in": "r²SCAN", "starting_structure": "a calculated one from the Alexandria database"}, "ground_state": {"method": "r²SCAN", "program": "dft", "energy_above_hull_meV_per_atom": 36, "band_gap_eV": 1.84, "band_gap_with_spin_orbit_eV": 1.85, "magnetic_order": "none"}, "run_times": {"this_property": ["HSE06 single point with band energies, 2 runs (10 atoms): 12 s (50 k-points, bands at 1 k-point) and 20 s (98 k-points, bands at 4 k-points) on 16 vCPUs (AMD EPYC).", "HSE06+SOC single point with band energies (10 atoms, 50 k-points, bands at 1 k-point): 72 s on 16 vCPUs (AMD EPYC).", "Together these used 28 vCPU-minutes."]}}